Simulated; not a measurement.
{"material": "amorphous Ge₄₁Ga₁₅Se₂₂Te₂₂", "family": "selector and phase-change alloys", "design": {"base": "Ge", "second": "Te", "second_percent": 22, "third": "Ga", "third_percent": 15, "fourth": "Se", "fourth_percent": 22}, "nominal_atomic_percent": {"Ga": 15.0, "Ge": 41.0, "Se": 22.0, "Te": 22.0}, "method": "A learned potential (a NEP) cooled 6 melts of about 99 atoms (starting temperature 1200 K) at 0.7 K/ps, under 0.3 GPa, and another, PET-MAD, annealed them. r²SCAN+rVV10 then relaxed each glass's atoms and volume at 0 K. The melts were cooled under a load, which was chosen to bring six trial glasses near their measured densities. So fast a quench leaves more disorder than a real glass has, and the composition may really crystallise or unmix. The cells were relaxed in r²SCAN+rVV10 at one k-point, without spin, first by VASP and then more tightly by our DFT code, which moved a cell's atoms by up to 0.71 Å. The density, the neighbours, the spectrum and HSE06's levels are our DFT code's, of the cells as it left them. The moduli, the formation energy and any dielectric constant are VASP's, of the cells as VASP had left them. A cell counts as relaxed if no force is over 0.15 eV/Å. A learned potential proposes how the ions follow a strain or a field, and directions in which it slides are pinned. That can leave one cell's modulus a fifth too high. The moduli are Voigt's averages, an upper bound. Neighbours are counted within 0.4 Å of the sum of their covalent radii but not across four-membered rings, and their means are over the atoms. The mean bond length averages each kind of bond's median. The formation energy is from the elements' crystals and molecules, whose runs had their own cutoff and k-meshes, with no correction. The electrons' responses are plain r²SCAN's. The spectrum is our DFT code's, of independent electrons on a 2×2×2 mesh, with the empty bands raised by HSE06's shift. Tauc's line is fitted where α is 100,000 to 400,000 per cm. The index is at 1550 nm, from that spectrum alone. The index leaves out the defects' absorption, below the Tauc gap or under 0.25 eV in r²SCAN. From that cut up to the foot of the range of Tauc's fit, or to 0.2 eV above the cut if that is higher, ε₂ is capped by a curve of Tauc's form, (1 − cut/E)², which is scaled to meet the spectrum there, so that ε₂ falls to zero with no step. That shape is a choice. The index's standard error holds the cut and the cap still. A nearly gapless cell's index can be a fifth from the others'. The gap between a cell's HSE06 levels is left out where its gap at Γ in r²SCAN+rVV10 is under 0.25 eV, as such a cell may have a lower state with spin. In plain r²SCAN the mean gap of the cells whose HSE06 gaps are given is 0.64 eV at Γ, but 0.37 eV on the spectrum's mesh, so a gap at Γ can overstate a cell's band gap.", "check_against_measurements": {"summary": "Against measurements on chalcogenide films and glasses, this method's mean error, and its root-mean-square error in a change, were: density 3% low and 4% (32 cases, and 1 with no value); Young's modulus 14% low and 20% (32 cases); index 7% high and 11% (18 cases); dielectric constant κ 4% high and 24% (8 cases, and 2 with no value); Tauc gap 22% low and 29% (27 cases). Over amorphous materials of all sorts, they were 1% high and 2% for 50 bond lengths, and 1% high and 13% for 53 coordination numbers. Between like materials the Tauc gap did no better than predicting no change. There were too few cases to judge dielectric constant κ. No formation energy or thermal conductivity was compared. The check didn't have the cap on the spectrum, or our DFT code's relaxation, spectra and levels, so the errors with those are untested.", "properties": {"density": {"bar": "met", "least_change_taken_as_resolved": "10%"}, "Young's modulus": {"bar": "missed, with an error in a change of 20%, against a bar of 13% and 44% for predicting no change", "least_change_taken_as_resolved": "22%"}, "refractive index": {"bar": "missed, with an error in a change of 11%, against a bar of 3.5% and 22% for predicting no change", "least_change_taken_as_resolved": "13%"}, "mean bond length": {"bar": "missed, with an error in a change of 2.7% among films, against a bar of 2% and 22% for predicting no change", "least_change_taken_as_resolved": "4%"}, "mean coordination number": {"bar": "missed, with an error in a change of 13% (15% among films), against a bar of 10% and 69% for predicting no change", "least_change_taken_as_resolved": "17%"}}, "failed": {"Tauc gap, between like materials": "an error in a change of 29%, against a bar of 9% and 24% for predicting no change"}}, "density_g_per_cm3": {"mean": 5.228, "standard_error": 0.023, "cells": 6}, "youngs_modulus_gpa": null, "refractive_index": {"mean": 3.974, "standard_error": 0.058, "cells": 6}, "static_dielectric_constant": {"mean": 20.752, "standard_error": 2.183, "cells": 2}, "tauc_gap_ev": {"mean": 0.689, "standard_error": 0.057, "cells": 6}, "mean_coordination": {"mean": 3.292, "standard_error": 0.022, "cells": 6}, "mean_bond_length_angstrom": {"mean": 2.556, "standard_error": 0.004, "cells": 6}, "formation_energy_ev_per_atom": {"mean": -0.13, "standard_error": 0.002, "cells": 6}, "reuss_lower_bound_on_youngs_modulus_gpa": null, "neighbours": {"Ga": {"Ga": {"number": 0.044, "median_distance_angstrom": 2.407}, "Ge": {"number": 0.767, "median_distance_angstrom": 2.477}, "Se": {"number": 1.944, "median_distance_angstrom": 2.451}, "Te": {"number": 1.233, "median_distance_angstrom": 2.641}}, "Ge": {"Ga": {"number": 0.283, "median_distance_angstrom": 2.477}, "Ge": {"number": 1.795, "median_distance_angstrom": 2.508}, "Se": {"number": 0.701, "median_distance_angstrom": 2.494}, "Te": {"number": 0.959, "median_distance_angstrom": 2.708}}, "Se": {"Ga": {"number": 1.336, "median_distance_angstrom": 2.451}, "Ge": {"number": 1.305, "median_distance_angstrom": 2.494}}, "Te": {"Ga": {"number": 0.847, "median_distance_angstrom": 2.641}, "Ge": {"number": 1.786, "median_distance_angstrom": 2.708}}}, "spectrum": {"note": "Near and below the gap it includes the defect states that so fast a quench leaves. There one cell's transition can dominate, and so coarse a mesh can exaggerate it.", "photon_energy_ev": [0.2, 0.7, 1.2, 1.7, 2.2, 2.7, 3.2, 3.7], "epsilon_2": [0.0, 3.038, 5.045, 7.506, 9.802, 12.342, 13.588, 14.565]}, "each_cells_hse06_gap_between_levels_at_gamma_ev": [0.995, 0.781, null, 1.004, 0.868, 0.74], "hse06_shift_of_the_spectrum_ev": 0.298, "each_cells_refractive_index": [3.913, 3.863, 4.084, 4.158, 3.788, 4.024], "notes_on_the_results": {"why_null": "Values of youngs_modulus_gpa and reuss_lower_bound_on_youngs_modulus_gpa that aren't known to be sound are left out.", "remarks": ["Cell 3 gave no response to a field. As VASP had left it, its ε∞ was very uneven or far too large, as a level in the gap can make it, and is left out.", "Cell 4 gave no response to a field. As VASP had left it, its gap in r²SCAN is under 0.25 eV on the spectrum's finer mesh, which is too narrow for a finite field, and its response is left out.", "HSE06's highest filled and lowest empty levels at Γ may be a defect's.", "HSE06's shift is how much further apart it puts the six levels on each side of the gap, on average, than r²SCAN does.", "Tauc's line is fitted to the cells' mean r²SCAN spectrum of independent electrons, raised by HSE06's shift, where α is 100,000 to 400,000 cm⁻¹.", "The cells that have a spectrum have a mean density of 5.228 g/cm³.", "These cells' mean spectrum absorbs at the index's wavelength (α is about 30,000 cm⁻¹, before any cap), so that figure is the real part.", "The index depends on the place and the shape of its cut. With a linear ramp from 0.2 eV below the cut to 0.2 eV above it, in place of the cap, it would be 4.004."]}, "run_times": ["melt and quench on a learned NEP in LAMMPS, and an anneal on PET-MAD-S 1.6, 6 runs (95 to 101 atoms): 1,058 to 1,464 s each on 4 vCPUs (AMD EPYC).", "r²SCAN+rVV10 relaxation in our DFT code, 6 runs (95 to 101 atoms): 70 to 150 s each on 8 vCPUs (AMD EPYC).", "r²SCAN optical spectrum and HSE06 levels in our DFT code, 6 runs (95 to 101 atoms): 113 to 134 s each on 16 vCPUs (AMD EPYC)."]}